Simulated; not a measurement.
{"material": "rutile TiO₂, as a (101) film clamped to the lattice of MoO₂", "wanted": "its permittivity, soft modes and gap, as a capacitor's dielectric", "series": ["rutile TiO₂, as a (hkl) film clamped to the lattice of MoO₂: the film's plane changes", "rutile TiO₂, as a (101) film clamped to the lattice of an electrode: the electrode changes", "rutile TiO₂, as a (101) film strained towards the lattice of MoO₂: the share of the misfit changes"], "method": "Plane-wave PAW DFT in VASP 6.6.1 (a patched build, r10), at 0 K and without spin, in a neutral periodic cell, Ti₈O₁₆. It has a cutoff of 600 eV, mostly the GW potentials, a correction for Pulay stress, and 16 k-points, moved a quarter of a step off Γ. The learned potential PET-MAD searched for distortions from 33 shaken starts, and PBEsol relaxed its lowest 3 minima and went on from the lowest. Each functional relaxed the atoms and the lattice itself, and went on downhill wherever a vibration at Γ was unstable, alone or with a strain, whose stiffness was taken from the learned potential. So only distortions with this cell's period were tried. The film is a bulk cell with no surfaces, which can stretch and shear out of its plane. Its strain is counted from the stress-free cell's lattice in the same functional, made tetragonal at its own volume, and is positive in tension. The electrode gives only its lattice, which is relaxed in that functional without spin, in a cell that lets its Mo atoms pair. The misfit is between the two crystals' lattices, each averaged to its ideal phase's symmetry. Force constants are by central differences: along all 69 directions in PBEsol, and along the soft and polar ones (11 in r²SCAN+rVV10 and 11 in the LDA) in the others, with PBEsol's between the rest. Optical permittivities and Born charges are by perturbation theory, which VASP doesn't have for meta-GGAs. So each permittivity that is labelled r²SCAN+rVV10 has that functional's structure and forces, but PBEsol's optical part and Born charges on that structure. For fields of 1 MV/cm, the atoms are relaxed at fixed strain under the field's forces on their zero-field Born charges, with the symmetry that the field leaves. Gaps are on a finer mesh through Γ. A hybrid's is for the r²SCAN+rVV10 structure, as PBEsol's gap there plus the hybrid's change from it on a coarse mesh. The dielectric-dependent hybrid is PBE0 with its share of exact exchange set to 1 over PBEsol's mean optical permittivity there.", "definitions": "Permittivities are relative and at fixed strain, for one domain with classical ions at 0 K, and have no part from moving walls, hopping defects or carriers. a, b and c are the conventional axes of the ideal rutile structure, as this cell deforms them. Where it shears them, values along a, b and c are along the three perpendicular directions that lie nearest to them. A mean is a third of the trace. A numerical range is for every force constant being 0.1 eV/Å² stiffer or softer, and a permittivity is given as over a value where a direction that carries a dipole is too flat to resolve. The permittivity between two fields is the change in electric displacement over the change in field, each applied to the relaxed cell. An axis's soft mode is the lowest transverse vibration that gives at least a tenth of the ions' permittivity along it, or else the one that gives most. Where several give about a tenth, a slight change in the forces can change which that is. Even with no strain, a film's plane can split equal vibrations, and so their share. A negative frequency is an imaginary one. A polar distortion is one that allows a polarisation which the ions on their ideal sites wouldn't, and may be only a dopant's off-centring. Shifts are from the nearest ideal sites, less the anions' mean shift. Their polarisation has no part from the electrons, and includes that of the atoms that move around a dopant or vacancy, which isn't ferroelectricity. Space groups hold within 0.012 Å, and coordinations are Hoppe's effective ones. A cell's framework is the bonds of the cations on Ti's sites, up to 1.3 times each one's mean length. The cell counts as its phase while it keeps most of the ideal framework's bonds, gains few others, and keeps roughly its shape, so it may be tilted, distorted, or rebuilt around a dopant.", "known_errors": ["Against measurements, where the first method is judged by marks that were set beforehand. In these checks alone, a cell with any polar distortion counts as having a 1/ε of 0, since none of the measured crystals is ferroelectric.", "1/ε of rutile, anatase, SnO₂ and GeO₂ at room temperature, in r²SCAN+rVV10, PBEsol and the LDA: 7 values are off by a mean 27%, 31% and 21%, or with signs −23%, −31% and −19% (mark 20%). That misses.", "1/ε of rutile, titanates and BaZrO₃ under 50 K, in r²SCAN+rVV10, PBEsol and the LDA: 6 values are off by a mean 32%, 49% and 31%, or with signs −27%, −49% and −2.7% (mark 20%). That misses.", "1/ε between undoped oxides or their axes, in r²SCAN+rVV10, PBEsol and the LDA: 20 changes are off by 23%, 24% and 26% of their mean size (mark 50%); the sign is right in 20, 20 and 20 of 20 (mark 80%). That passes. Scored again afterwards, with each polar cell's own permittivity: 20 changes are off by 24%, 26% and 26% of their mean size; the sign is right in 20, 19 and 20 of 20.", "Anatase's soft mode under strain, with no measurement on strained rutile, in r²SCAN+rVV10, PBEsol and the LDA: 3 changes are off by 113%, 121% and 62% of their mean size (mark 50%); the sign is right in 3, 3 and 3 of 3 (mark 100%). That misses.", "SrTiO₃'s permittivity between ±1 MV/cm at room temperature, from a fit that is probably extrapolated, and which of two directions in rutile a field lowers more, in r²SCAN+rVV10, PBEsol and the LDA: 1 value is off by 39%, 54% and 17%, or with signs 39%, 54% and 17% (mark 30%); the sign is right in 1, 1 and 1 of 1 (mark 100%). That misses.", "Undoped oxides' soft modes at room temperature, in r²SCAN+rVV10, PBEsol and the LDA: 11 values are off by a mean 17%, 27% and 15%, or with signs −14%, −27% and −9% (mark 15%). That misses.", "Lattice constants from rutile to RuO₂, IrO₂ and SnO₂, in r²SCAN+rVV10, PBEsol and the LDA: 6 changes are off by 10%, 17% and 16% of their mean size (mark 20%); the sign is right in 6, 6 and 6 of 6 (mark 100%). That passes.", "Undoped oxides' lattice constants at room temperature, in r²SCAN+rVV10, PBEsol and the LDA: 12 values are off by a mean 0.2%, 0.3% and 1.2%, or with signs −0.2%, −0.3% and −1.2% (mark 0.5%). That passes.", "Undoped oxides' optical permittivity, which for the first method is PBEsol's on its structure, in r²SCAN+rVV10, PBEsol and the LDA: 7 values are off by a mean 15%, 16% and 15%, or with signs 15%, 16% and 15% (mark 10%). That misses.", "Undoped oxides' gaps, mostly optical ones, in HSE06, the dielectric-dependent hybrid, r²SCAN+rVV10, PBEsol and the LDA: 18 values are off by a mean 8%, 6%, 29%, 42% and 40%, or with signs −2.6%, 3.0%, −29%, −42% and −40% (mark 10%); 11 changes are off by 38%, 20%, 38%, 48% and 43% of their mean size (mark 50%); the sign is right in 10, 11, 10, 9 and 10 of 11 (mark 80%). That passes.", "Undoped rutile TiO₂ is much too soft here. Its permittivity in r²SCAN+rVV10 is about 270 along a and 440 along c, against a measured 90 and 167 at room temperature, and 115 and 251 at 4 K (Samara and Peercy). So it probably turns polar too readily with strain or dopants. In PBEsol even the stress-free crystal distorts, by its vibration at (½, ½, ¼), which the real one doesn't.", "A ferroelectric cell's permittivity is that of one frozen domain. So a dopant or strain that makes it more polar can lower it here, and yet raise it at room temperature, by bringing the Curie point nearer. No such permittivity has a check against measurements.", "A finer k-mesh moved a soft mode's force constant by up to 0.1 eV/Å² in rutile, anatase and SrTiO₃, which is about 3% of a permittivity of 100, and 30% of one of 1,000. Equivalent axes can differ by as much. Four cases were repeated whole on finer meshes, which moved their gaps by under 1%.", "In the first 63 repeats in Quantum ESPRESSO, with other potentials, PBEsol's 1/ε differed by a median 3%. Soft crystals differed more: KTaO₃'s permittivity was about 330 here and 2,500 there, and BaO's 109 and 75.", "The learned potential slightly favours polar forms. Of the first 135 cells that were searched again from another seed, two ended lower, by 1 and 4 meV per formula unit. "], "static_permittivity_normal_to_the_film": {"r²SCAN+rVV10": 124, "PBEsol": 134, "LDA": 151}, "static_permittivity_along_a_b_c": {"r²SCAN+rVV10": [96.4, 113, 189], "PBEsol": [88.9, 101, 201], "LDA": [107, 125, 252]}, "mean_static_permittivity": {"r²SCAN+rVV10": 133, "PBEsol": 130, "LDA": 161}, "principal_static_permittivities": {"r²SCAN+rVV10": [80.5, 113, 205], "PBEsol": [77.6, 101, 212], "LDA": [82.4, 125, 276]}, "optical_permittivity_along_a_b_c": {"PBEsol on the r²SCAN+rVV10 structure": [6.28, 6.55, 8.38], "PBEsol": [6.2, 6.45, 8.29], "LDA": [6.44, 6.73, 8.56]}, "normal to the film": {"static_permittivity's_numerical_range": {"r²SCAN+rVV10": [119, 129], "PBEsol": [129, 141], "LDA": [143, 160]}, "permittivity_between_fields_of_±1_MV_per_cm": {"r²SCAN+rVV10": 126, "PBEsol": 138, "LDA": 161}, "polarisation_gained_in_each_field_uC_per_cm2": {"r²SCAN+rVV10": [11.17, 11.03], "PBEsol": [12.25, 12.05], "LDA": [14.37, 13.95]}, "energy_stored_in_each_field_J_per_cm3": {"r²SCAN+rVV10": [5.62, 5.53], "PBEsol": [6.19, 6.05], "LDA": [7.46, 7.18]}}, "soft_mode_along_a_b_c_per_cm": {"r²SCAN+rVV10": [109, 97, 109], "PBEsol": [110, 99, 110], "LDA": [108, 98, 108]}, "its_share_of_the_ions'_permittivity": {"r²SCAN+rVV10": [0.62, 0.19, 0.23], "PBEsol": [0.59, 0.11, 0.21], "LDA": [0.58, 0.24, 0.44]}, "the_cell's_lowest_and_highest_optical_vibration_per_cm": {"PBEsol": [50, 763]}, "gap_eV": {"r²SCAN+rVV10": 2.46, "PBEsol": 2.13, "LDA": 2.06, "HSE06": 3.64, "dielectric-dependent hybrid": 3.38}, "dielectric-dependent_hybrid's_share_of_exact_exchange": 0.141, "space_group": {"r²SCAN+rVV10": "P1, barely polar", "PBEsol": "P1, barely polar", "LDA": "P1, barely polar"}, "a_b_c_A": {"r²SCAN+rVV10": [4.635, 4.848, 2.924], "PBEsol": [4.646, 4.846, 2.913], "LDA": [4.595, 4.814, 2.891]}, "angles_deg": {"r²SCAN+rVV10": [90.0, 92.5, 90.0], "PBEsol": [90.0, 92.3, 90.0], "LDA": [90.0, 92.8, 90.0]}, "volume_per_formula_unit_A3": {"r²SCAN+rVV10": 32.82, "PBEsol": 32.76, "LDA": 31.93}, "mean_polar_shift_of_Ti_along_a_b_c_A": {"r²SCAN+rVV10": [-0.001, 0.001, -0.002], "PBEsol": [-0.001, 0.001, -0.003], "LDA": [0.0, 0.001, -0.003]}, "polarisation_of_the_ions'_shifts_by_formal_charges_uC_per_cm2": {"r²SCAN+rVV10": 0.5, "PBEsol": 0.7, "LDA": 0.6}, "as_a_film": {"normal_along_a_b_c": [0.54, 0.0, 0.84], "electrode's_a_c_A": {"r²SCAN+rVV10": [4.848, 2.781], "PBEsol": [4.846, 2.773], "LDA": [4.814, 2.758]}, "strain_of_a_c_that_sets_the_plane_percent": {"r²SCAN+rVV10": [5.76, -5.76], "PBEsol": [5.49, -5.65], "LDA": [5.77, -5.52]}, "mean_stress_in_the_plane_GPa": {"r²SCAN+rVV10": 10.8, "PBEsol": 9.2, "LDA": 11.7}, "energy_over_the_stress-free_cell_meV_per_formula_unit": {"r²SCAN+rVV10": 103.6, "PBEsol": 83.5, "LDA": 109.3}}, "what_explains_them_in_r²SCAN+rVV10": {"by_element": {"Ti": {"mean_bond_A": 1.951, "shortest_bond_A": 1.852, "coordination": 5.4, "largest_shift_A": 0.18, "mean_PBEsol_born_charge_along_a_b_c_e": [5.22, 5.54, 7.42]}, "O": {"largest_shift_A": 0.08, "mean_PBEsol_born_charge_along_a_b_c_e": [-2.61, -2.77, -3.71]}}, "framework's_bonds": {"ideal": 48, "lost": 0, "new": 0}, "valence_edge": {"over_the_mean_potential_at_the_oxygen_cores_eV": 122.59, "elements'_shares": {"O": 0.94, "Ti": 0.06}}, "conduction_edge": {"over_the_mean_potential_at_the_oxygen_cores_eV": 125.05, "elements'_shares": {"Ti": 0.95, "O": 0.05}}}, "changes": {"from": "rutile TiO₂, as a (101) film at 0% biaxial strain", "1000 over the static permittivity normal to the film": {"r²SCAN+rVV10": 5.5, "PBEsol": 6.0, "LDA": 3.2, "methods_agree_on_the_sign": "yes"}, "1000 over the mean static permittivity": {"r²SCAN+rVV10": 4.4, "PBEsol": 5.6, "LDA": 2.1, "methods_agree_on_the_sign": "yes"}, "the permittivity between fields of ±1 MV/cm normal to the film": {"r²SCAN+rVV10": -147.0, "PBEsol": -228.0, "LDA": -77.0, "methods_agree_on_the_sign": "yes"}, "the gap, in eV": {"r²SCAN+rVV10": 0.25, "PBEsol": 0.26, "LDA": 0.22, "HSE06": 0.24, "dielectric-dependent hybrid": 0.38, "methods_agree_on_the_sign": "yes"}}, "r²SCAN+rVV10_structure": {"cell_A": [[4.633, 4.848, 0.135], [4.633, -4.848, 0.135], [-4.203, -0.001, -5.967]], "fractional_positions": {"Ti": "0.3942 0.8920 0.7500; 0.1186 0.6499 0.2502; 0.8553 0.3577 0.7494; 0.2369 0.2708 0.5016; 0.6322 0.1004 0.2515; 0.0263 0.0043 0.9994; 0.7633 0.7302 0.5001; 0.4740 0.4947 0.0000", "O": "0.3693 0.1841 0.7539; 0.3785 0.5652 0.7458; 0.0558 0.7442 0.5014; 0.4392 0.7579 0.4961; 0.1322 0.3125 0.2450; 0.1179 0.9316 0.2514; 0.1938 0.5054 0.9986; 0.8819 0.0685 0.7487; 0.8711 0.6849 0.7543; 0.5607 0.2429 0.5035; 0.9418 0.2534 0.4955; 0.6194 0.4366 0.2539; 0.3086 0.9941 0.0035; 0.6882 0.0066 0.9956; 0.6290 0.8172 0.2461; 0.8120 0.4950 0.0047"}}, "run_times": ["a search with the learned potential PET-MAD, 3 runs (12 to 24 atoms): 35 to 95 s each on 16 vCPUs (AMD EPYC, Intel Xeon).", "PBEsol relaxation in VASP, 9 runs (12 to 24 atoms): 153 to 577 s each on 16 vCPUs (AMD EPYC, Intel Xeon).", "PBEsol forces on displaced atoms in VASP, 20 runs (24 atoms): 512 to 1,336 s each on 16 vCPUs (AMD EPYC, Intel Xeon).", "r²SCAN+rVV10 relaxation in VASP, 3 runs (12 to 24 atoms): 631 to 1,492 s each on 16 vCPUs (AMD EPYC).", "PBEsol permittivity and Born charges by perturbation theory in VASP, 3 runs (24 atoms): 1,076 to 1,226 s each on 16 vCPUs (AMD EPYC, Intel Xeon).", "r²SCAN+rVV10 forces on displaced atoms in VASP, 8 runs (24 atoms): 614 to 1,038 s each on 16 vCPUs (AMD EPYC, Intel Xeon).", "r²SCAN+rVV10 relaxation under constant forces in VASP, 2 runs (24 atoms): 2,014 to 2,349 s each on 16 vCPUs (AMD EPYC).", "r²SCAN+rVV10 levels on a fine mesh in VASP (24 atoms): 500 s on 16 vCPUs (AMD EPYC).", "PBEsol relaxation under constant forces in VASP, 2 runs (24 atoms): 266 to 408 s each on 16 vCPUs (AMD EPYC, Intel Xeon).", "PBEsol levels on a fine mesh in VASP, 3 runs (24 atoms): 284 to 376 s each on 16 vCPUs (AMD EPYC).", "LDA relaxation in VASP, 3 runs (12 to 24 atoms): 377 to 877 s each on 16 vCPUs (AMD EPYC).", "LDA forces on displaced atoms in VASP, 3 runs (24 atoms): 286 to 901 s each on 16 vCPUs (AMD EPYC, Intel Xeon).", "LDA permittivity and Born charges by perturbation theory in VASP (24 atoms): 926 s on 16 vCPUs (AMD EPYC).", "LDA relaxation under constant forces in VASP, 2 runs (24 atoms): 346 to 434 s each on 16 vCPUs (AMD EPYC, Intel Xeon).", "LDA levels on a fine mesh in VASP (24 atoms): 160 s on 16 vCPUs (Intel Xeon).", "HSE06 single point in VASP, 2 runs (24 atoms): 609 to 667 s each on 32 vCPUs (AMD EPYC).", "dielectric-dependent hybrid single point in VASP (24 atoms): 410 s on 32 vCPUs (AMD EPYC)."]}